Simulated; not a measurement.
{"formula": "YCl3", "space_group": "P-31c", "property": "one free layer's structure and bands, and the energy to peel it off the crystal", "method": {"name": "r²SCAN+rVV10, with HSE06 for the gap that is marked so", "program": "dft", "known_error": "In our tests its exfoliation energies lay within the wide scatter of measurements for three crystals and 35% under the one measurement for a fourth, the gaps of 11 monolayers were on average a fifth narrower than tunnelling spectra give on a substrate (which itself narrows them), and the ionisation energies of three dichalcogenides were within 0.15 eV of the usual values on a substrate, so that with the narrow gaps their affinities came out 0.4 to 0.6 eV too large, while wide-gap BN's ionisation energy was 1.5 eV too small. Those tests were all without HSE06."}, "notes": ["The layer's values leave out spin–orbit coupling.", "The shortest contact between the crystal's layers is Cl–Cl.", "The layer was relaxed with about 14 Å of vacuum between its images, keeping its symmetry, and wasn't tested for distortions or unstable vibrations. Its cell is converged to about 0.3% by its stress, with any steps made between relaxations in fixed cells.", "The space group and the ground state are the bulk crystal's, as are the sizes of the errors in the later notes, though their warnings about the method hold for the layer too.", "The remaining notes are on the crystal's structure and ground state.", "The gap of a halide in r²SCAN+rVV10 is typically 25 to 35% too narrow, by our tests."], "caution": "Some of these results are doubtful; see the notes after them.", "structure": {"free_layer": {"layer_group_in_its_standard_setting": "p-31m", "cell": {"a": 6.851, "b": 6.851, "gamma": 120.0}, "columns": ["element", "x", "y", "height_Å"], "atoms": [["Y", 0.3333, 0.6667, 0.0], ["Y", 0.6667, 0.3333, 0.0], ["Cl", 0.0, 0.6374, -1.477], ["Cl", 0.3626, 0.3626, -1.477], ["Cl", 0.6374, 0.0, -1.477], ["Cl", 0.0, 0.3626, 1.477], ["Cl", 0.3626, 0.0, 1.477], ["Cl", 0.6374, 0.6374, 1.477]], "relaxed_in": "r²SCAN+rVV10"}, "bulk_crystal": {"cell": {"a": 6.829, "c": 11.842}, "sites": [["Y", "2a", 0, 0, 0.25], ["Y", "2c", "1/3", "2/3", 0.25], ["Cl", "12i", 0.0254, 0.3335, 0.1259]], "relaxed_in": "r²SCAN+rVV10", "starting_structure": "a calculated one from the Open Quantum Materials Database"}}, "values": {"exfoliation_energy_meV_per_Å2": 9.2, "exfoliation_energy_meV_per_atom": 47, "layer_band_gap_eV": 5.55, "layer_gap_is_direct": true, "layer_valence_top_at": "M", "layer_conduction_bottom_at": "M", "layer_band_gap_hse06_eV": 6.46, "layer_ionisation_energy_eV": 8.74, "layer_electron_affinity_eV": 3.19, "layer_magnetic_order": "none", "layer_thickness_between_outermost_nuclei_Å": 2.95, "layer_strain_when_freed_percent": 0.3, "layer_spacing_in_the_crystal_Å": 5.92, "shortest_contact_between_layers_Å": 3.7}, "ground_state": {"method": "r²SCAN+rVV10", "program": "dft", "energy_above_hull_meV_per_atom": 29, "magnetic_order": "none"}, "notes_on_the_results": {"notes": ["Where the edges lie is less sure than the gap, since other valleys may come close.", "In HSE06, by the DFT code, at the same positions and without spin–orbit coupling, the layer's gap is 6.46 eV, direct or nearly so. The crystal's gap in HSE06 is 6.04 eV.", "The remaining notes are on the crystal's structure and ground state.", "The crystal lies 29 meV per atom above another structure of this formula, one from our own calculations in space group Cmcm."]}, "run_times": {"this_property": ["r²SCAN+rVV10 single point, 5 runs: from 9 s (8 atoms, 16 k-points, cell with vacuum) to 28 s (16 atoms, 48 k-points) on 4 vCPUs (Intel Xeon), summing to 91 s.", "r²SCAN+rVV10 single point, 3 runs (16 atoms, 48 k-points): 5 to 16 s each on 16 vCPUs, summing to 32 s.", "r²SCAN+rVV10 relaxation in a fixed cell, 3 runs (8 atoms, 16 k-points, cell with vacuum): from 15 s (3 steps) to 28 s (4 steps) on 4 vCPUs (Intel Xeon), summing to 60 s.", "r²SCAN+rVV10 single point with band energies (8 atoms, 16 k-points, bands at 28 k-points, cell with vacuum): 12 s on 16 vCPUs (Intel Xeon).", "r²SCAN+rVV10 single point with band energies (8 atoms, 16 k-points, bands at 24 k-points, cell with vacuum): 26 s on 4 vCPUs (Intel Xeon).", "HSE06 single point with band energies, 2 runs (12 k-points, bands at 3 k-points): 12 s (16 atoms) and 22 s (8 atoms, cell with vacuum) on 16 vCPUs.", "Together these used 33 vCPU-minutes."]}}